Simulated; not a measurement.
{"material": "amorphous Ga₀.₆P₀.₄O₁.₉ on GaN", "family": "amorphous insulators on GaN and silicon carbide", "design": {"channel": "GaN", "host": "Ga", "guest": "P", "share": 0.4, "nitrogen": 0}, "what": "one cell of amorphous Ga₀.₆P₀.₄O₁.₉", "formula": "Ga24O76P16", "method": "Quenched from the melt with the learned potential PET-MAD, which also gave the vibrations, and relaxed with its cell in r²SCAN (our DFT code). The gap with vibrations is from one snapshot, so its difference from the gap at rest is noisy. A gap is at Γ. It passes over one filled level for every 20 anions, and up to as many empty ones that are spread over fewer than ten atoms. The optical permittivity is from r²SCAN in VASP.", "check_against_measurements": {"summary": "Barriers for holes were compared with 18 photoemission values from three groups, mostly of simple oxides on GaN. A change of insulator within one group's values was 0.63 eV off, against 1.03 eV for predicting no change, but among the metal oxides alone it was hardly better than predicting no change. Barriers for electrons failed the same check (1.6 eV off, no better than no change), and oxynitrides, the interface's own dipole and the other properties are unchecked.", "properties": {"barrier for holes": {"bar": "missed, with an error in a change of 0.63 eV, where 0.5 was allowed and predicting no change gives 1.03", "least_change_taken_as_resolved": "0.65 eV"}}, "failed": {"barrier for electrons": "an error in a change of 1.63 eV, against a bar of 0.50 and 1.60 for predicting no change"}}, "known_limit": "Against 12 measured cases on GaN and SiC, ten of this method's conduction edges were within about 0.8 eV, as often high as low. MgO's was about 3 eV too low, and that of an oxide of Al and Ti 1.5 eV too high. So a change in the barrier for electrons between insulators was no better than predicting none.", "caveats": ["By our own rule, a cell is partly crystallised if its cations' strongest Bragg peak is over half a perfect crystal's. Glassy ones have 0.15 to 0.4 of it, and some lie between.", "The hybrid's gaps of these glasses can miss those of real films by about 2 eV either way. Silica's is 9.9 eV against a measured 8.9 (Afanas'ev and Stesmans, 2000), and MgO's barriers on GaN are 2.3 eV for holes and 0.1 for electrons, against a measured 1.2 and 2.8 (Supardan and colleagues, 2019)."], "quench_ps": 14.7, "partly_crystallised": false, "density_g_cm3": 3.288, "optical_permittivity_zz": 2.45, "gap_ev": {"r2scan": 3.719, "hse06": 4.914, "dielectric_dependent_pbe0": 7.334, "dielectric_dependent_pbe0_with_vibrations": 7.2}, "cations": {"Ga": {"anions_around": 4.125, "median_bond_angstrom": 1.85}, "P": {"anions_around": 4.0, "median_bond_angstrom": 1.534}}, "largest_force_left_ev_angstrom": 0.054, "structure_from_learned_potential": {"lattice_angstrom": [[12.016, 0.0, 0.0], [0.0, 12.016, 0.0], [0.0, 0.0, 12.016]], "sites_fractional": [["O", 0.1607, 0.7976, 0.5373], ["O", 0.9041, 0.8705, 0.7596], ["O", 0.0423, 0.8947, 0.1035], ["O", 0.4039, 0.4441, 0.1106], ["Ga", 0.3318, 0.6487, 0.2991], ["Ga", 0.327, 0.9545, 0.0691], ["Ga", 0.9343, 0.1986, 0.1339], ["Ga", 0.776, 0.1355, 0.3564], ["O", 0.3442, 0.2522, 0.7793], ["O", 0.1446, 0.3374, 0.9111], ["O", 0.5053, 0.0845, 0.2179], ["P", 0.7475, 0.6283, 0.0281], ["O", 0.5733, 0.4271, 0.4663], ["O", 0.0319, 0.4771, 0.2373], ["Ga", 0.7244, 0.2559, 0.1053], ["P", 0.0736, 0.9963, 0.0303], ["Ga", 0.2328, 0.2372, 0.6688], ["O", 0.3701, 0.1123, 0.3793], ["O", 0.3497, 0.7132, 0.5718], ["Ga", 0.9474, 0.5537, 0.9153], ["O", 0.0431, 0.102, 0.0951], ["Ga", 0.6705, 0.864, 0.9912], ["O", 0.335, 0.9122, 0.514], ["Ga", 0.6908, 0.4965, 0.5524], ["O", 0.6427, 0.108, 0.4127], ["O", 0.8569, 0.0054, 0.3692], ["Ga", 0.34, 0.0646, 0.5225], ["O", 0.2466, 0.2697, 0.5249], ["O", 0.0256, 0.2696, 0.2387], ["O", 0.7455, 0.8635, 0.4848], ["O", 0.0202, 0.992, 0.9167], ["O", 0.6662, 0.6362, 0.5129], ["O", 0.9291, 0.6925, 0.8608], ["Ga", 0.8599, 0.2013, 0.7608], ["O", 0.9541, 0.858, 0.4697], ["O", 0.7826, 0.5456, 0.2809], ["O", 0.3343, 0.2022, 0.1934], ["O", 0.7922, 0.7067, 0.6991], ["O", 0.1993, 0.997, 0.0072], ["Ga", 0.9092, 0.8208, 0.1293], ["P", 0.5472, 0.0798, 0.0897], ["P", 0.8937, 0.3184, 0.517], ["O", 0.6414, 0.9986, 0.0793], ["P", 0.4456, 0.7381, 0.0896], ["O", 0.1825, 0.3689, 0.1323], ["O", 0.2371, 0.5901, 0.2], ["O", 0.6838, 0.3778, 0.1962], ["O", 0.4118, 0.5566, 0.4047], ["P", 0.6585, 0.323, 0.7164], ["O", 0.9994, 0.7057, 0.6689], ["P", 0.5969, 0.9416, 0.7395], ["Ga", 0.694, 0.7596, 0.5908], ["P", 0.4044, 0.5068, 0.0003], ["O", 0.4395, 0.3686, 0.3205], ["O", 0.2875, 0.5269, 0.9544], ["O", 0.2865, 0.7666, 0.3769], ["O", 0.4455, 0.7023, 0.2102], ["O", 0.7587, 0.3128, 0.7928], ["P", 0.2818, 0.7977, 0.5019], ["Ga", 0.0922, 0.6081, 0.1729], ["O", 0.8247, 0.4229, 0.5452], ["P", 0.0987, 0.3705, 0.237], ["O", 0.9916, 0.2344, 0.8312], ["Ga", 0.8871, 0.6593, 0.3157], ["O", 0.9611, 0.6238, 0.4376], ["O", 0.6601, 0.0279, 0.6703], ["O", 0.3398, 0.802, 0.0552], ["O", 0.9953, 0.7117, 0.2134], ["P", 0.9053, 0.7446, 0.7447], ["O", 0.2706, 0.0865, 0.6619], ["O", 0.3879, 0.4821, 0.681], ["O", 0.5739, 0.5288, 0.2844], ["P", 0.0589, 0.339, 0.8158], ["Ga", 0.4157, 0.12, 0.733], ["O", 0.6611, 0.9121, 0.8463], ["O", 0.4435, 0.0466, 0.0217], ["Ga", 0.0249, 0.7297, 0.5203], ["O", 0.8091, 0.5302, 0.9758], ["O", 0.8552, 0.2837, 0.038], ["O", 0.8086, 0.086, 0.8353], ["O", 0.5444, 0.8101, 0.0667], ["Ga", 0.6159, 0.123, 0.5554], ["Ga", 0.3273, 0.3533, 0.2165], ["P", 0.6836, 0.5002, 0.2192], ["Ga", 0.1581, 0.385, 0.488], ["Ga", 0.1669, 0.4519, 0.0019], ["Ga", 0.4338, 0.382, 0.7779], ["O", 0.8193, 0.6913, 0.1105], ["O", 0.6744, 0.255, 0.6098], ["O", 0.1227, 0.3375, 0.705], ["O", 0.8245, 0.8907, 0.0131], ["Ga", 0.3238, 0.563, 0.5782], ["O", 0.8337, 0.8121, 0.2991], ["O", 0.5826, 0.8355, 0.6686], ["P", 0.378, 0.0998, 0.2558], ["O", 0.1941, 0.367, 0.3248], ["O", 0.9061, 0.2375, 0.6161], ["O", 0.6377, 0.4464, 0.6887], ["O", 0.7989, 0.1599, 0.2062], ["O", 0.4663, 0.1279, 0.5866], ["Ga", 0.8751, 0.9628, 0.8784], ["O", 0.475, 0.4487, 0.9141], ["O", 0.0608, 0.5578, 0.0231], ["O", 0.8416, 0.2588, 0.4173], ["O", 0.9909, 0.4474, 0.818], ["P", 0.8463, 0.8867, 0.4103], ["O", 0.4825, 0.9905, 0.7789], ["O", 0.5871, 0.1987, 0.0636], ["P", 0.4991, 0.466, 0.3746], ["O", 0.0094, 0.3579, 0.4797], ["O", 0.6586, 0.5664, 0.1082], ["O", 0.4538, 0.6286, 0.0148], ["O", 0.1967, 0.5274, 0.5116], ["O", 0.6877, 0.7039, 0.9495], ["O", 0.5514, 0.2804, 0.7748], ["O", 0.3185, 0.9945, 0.2168]]}, "structure_after_r2scan": {"lattice_angstrom": [[12.086, -0.064, 0.091], [-0.064, 11.576, 0.138], [0.091, 0.138, 12.22]], "sites_fractional": [["O", 0.1554, 0.7983, 0.5471], ["O", 0.9488, 0.8656, 0.7582], ["O", 0.0694, 0.8515, 0.0334], ["O", 0.4016, 0.4487, 0.1104], ["Ga", 0.3154, 0.653, 0.3035], ["Ga", 0.3346, 0.9699, 0.0642], ["Ga", 0.9392, 0.1651, 0.1471], ["Ga", 0.7744, 0.1374, 0.3701], ["O", 0.3405, 0.2461, 0.7763], ["O", 0.1439, 0.3415, 0.9059], ["O", 0.5154, 0.0813, 0.2173], ["P", 0.7425, 0.615, 0.0091], ["O", 0.5754, 0.4371, 0.4628], ["O", 0.0229, 0.4497, 0.239], ["Ga", 0.7418, 0.2562, 0.1198], ["P", 0.0819, 0.9845, 0.0168], ["Ga", 0.2238, 0.2328, 0.6761], ["O", 0.3778, 0.1158, 0.3733], ["O", 0.3477, 0.7236, 0.567], ["Ga", 0.9371, 0.541, 0.9246], ["O", 0.0243, 0.0392, 0.1166], ["Ga", 0.6745, 0.8673, 0.9914], ["O", 0.3188, 0.9301, 0.5071], ["Ga", 0.6946, 0.5007, 0.5485], ["O", 0.6374, 0.1177, 0.4212], ["O", 0.8647, 0.0165, 0.4069], ["Ga", 0.3189, 0.0918, 0.5166], ["O", 0.2383, 0.2453, 0.5252], ["O", 0.0422, 0.2335, 0.2398], ["O", 0.7362, 0.8924, 0.525], ["O", 0.0286, 0.0244, 0.9115], ["O", 0.6868, 0.6503, 0.5192], ["O", 0.9367, 0.687, 0.8665], ["Ga", 0.8627, 0.2048, 0.7447], ["O", 0.9372, 0.8488, 0.5083], ["O", 0.7807, 0.5702, 0.2779], ["O", 0.3494, 0.2054, 0.1864], ["O", 0.7946, 0.7241, 0.7213], ["O", 0.2053, 0.0171, 0.0081], ["Ga", 0.9313, 0.7923, 0.0686], ["P", 0.5601, 0.0866, 0.0915], ["P", 0.8982, 0.3275, 0.5065], ["O", 0.6538, 0.0034, 0.0781], ["P", 0.4482, 0.7431, 0.0896], ["O", 0.1813, 0.359, 0.1302], ["O", 0.2167, 0.5857, 0.2168], ["O", 0.7037, 0.3819, 0.2078], ["O", 0.4184, 0.572, 0.4038], ["P", 0.6587, 0.3294, 0.7182], ["O", 0.9911, 0.6749, 0.6684], ["P", 0.576, 0.9368, 0.7521], ["Ga", 0.6945, 0.766, 0.613], ["P", 0.3939, 0.5144, 0.0011], ["O", 0.4353, 0.377, 0.3246], ["O", 0.2748, 0.5447, 0.9731], ["O", 0.2722, 0.7745, 0.3796], ["O", 0.4254, 0.7008, 0.2054], ["O", 0.7622, 0.3143, 0.7865], ["P", 0.2731, 0.808, 0.5017], ["Ga", 0.0716, 0.5981, 0.1902], ["O", 0.833, 0.4364, 0.536], ["P", 0.1007, 0.3485, 0.2345], ["O", 0.9925, 0.2365, 0.8177], ["Ga", 0.8843, 0.6832, 0.3256], ["O", 0.9904, 0.6308, 0.413], ["O", 0.6271, 0.0327, 0.6803], ["O", 0.3542, 0.8159, 0.042], ["O", 0.9801, 0.7215, 0.2031], ["P", 0.9169, 0.7383, 0.7492], ["O", 0.2535, 0.0775, 0.6673], ["O", 0.389, 0.4758, 0.6694], ["O", 0.5759, 0.5346, 0.2782], ["P", 0.0612, 0.3454, 0.8109], ["Ga", 0.3944, 0.1012, 0.7299], ["O", 0.6401, 0.9249, 0.8578], ["O", 0.4583, 0.0594, 0.0218], ["Ga", 0.0254, 0.7206, 0.5257], ["O", 0.7868, 0.51, 0.9492], ["O", 0.8751, 0.2658, 0.0506], ["O", 0.8157, 0.0703, 0.7961], ["O", 0.5573, 0.806, 0.0835], ["Ga", 0.5988, 0.1282, 0.56], ["Ga", 0.3295, 0.3572, 0.2167], ["P", 0.6897, 0.5093, 0.2203], ["Ga", 0.1654, 0.3756, 0.4761], ["Ga", 0.1573, 0.4517, 0.006], ["Ga", 0.4294, 0.3797, 0.7758], ["O", 0.8398, 0.6632, 0.0724], ["O", 0.6686, 0.26, 0.6129], ["O", 0.1286, 0.35, 0.7023], ["O", 0.8338, 0.8877, 0.9916], ["Ga", 0.3333, 0.5659, 0.5679], ["O", 0.8127, 0.818, 0.3462], ["O", 0.5746, 0.8219, 0.6915], ["P", 0.3881, 0.0999, 0.2531], ["O", 0.1968, 0.3514, 0.3198], ["O", 0.9072, 0.2405, 0.6026], ["O", 0.6447, 0.458, 0.6866], ["O", 0.8007, 0.1473, 0.2201], ["O", 0.4488, 0.1352, 0.5887], ["Ga", 0.8957, 0.9656, 0.8613], ["O", 0.4506, 0.4522, 0.9098], ["O", 0.0431, 0.5475, 0.0355], ["O", 0.8436, 0.2724, 0.4085], ["O", 0.9934, 0.4557, 0.8153], ["P", 0.8372, 0.894, 0.4475], ["O", 0.4551, 0.971, 0.7854], ["O", 0.6031, 0.2107, 0.0724], ["P", 0.5008, 0.4758, 0.3727], ["O", 0.016, 0.364, 0.4708], ["O", 0.6618, 0.5653, 0.1048], ["O", 0.4566, 0.6339, 0.0119], ["O", 0.2133, 0.5195, 0.4967], ["O", 0.6828, 0.7042, 0.944], ["O", 0.5547, 0.2907, 0.7836], ["O", 0.3269, 0.9928, 0.2132]]}, "run_times": ["r²SCAN and HSE06 on the channel's crystal in our DFT code (4 atoms): 11 s on 16 vCPUs (Intel Xeon).", "melt, quench and vibrations of the glass with PET-MAD, 6 runs (116 atoms): 2,805 to 2,894 s each on 4 vCPUs (AMD EPYC).", "r²SCAN relaxation of the glass in our DFT code, 6 runs (116 atoms): 297 to 916 s each on 16 vCPUs (AMD EPYC, Intel Xeon).", "levels of the glass in our DFT code, once with HSE06 and twice with dielectric-dependent PBE0, 6 runs (116 atoms): 390 to 702 s each on 16 vCPUs (AMD EPYC, Intel Xeon).", "melt and quench of the insulator on the channel with PET-MAD, 10 runs (299 atoms): 744 to 16,511 s each on 16 vCPUs (AMD EPYC, Intel Xeon).", "r²SCAN relaxation of the stack in our DFT code, 10 runs (389 atoms): 490 to 1,019 s each on 16 vCPUs (AMD EPYC, Intel Xeon)."]}